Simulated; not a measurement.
{"formula": "Y3PbC", "space_group": "Pm-3m", "property": "plasma frequency and Fermi velocity", "method": {"name": "r²SCAN", "program": "The DFT code and BoltzTraP2 26.3.1", "known_error": "In our tests on 28 metals, its plasma frequencies missed the measured ones by 13% in the median and were mostly too high, most of all in the magnets Fe and FeSn, at 1.7 and 2.6 times the measured."}, "notes": ["BoltzTraP2 interpolated the bands from 85 irreducible k-points. The sums over the Fermi surface are at 300 K, without spin–orbit coupling. The plasma frequency is Drude's, unscreened. All electrons are taken to have one mean free path λ, which isn't calculated. Correlations that make electrons heavier are left out."], "structure": {"cell": {"a": 4.908}, "sites": [["Y", "3c", 0, 0.5, 0.5], ["Pb", "1a", 0, 0, 0], ["C", "1b", 0.5, 0.5, 0.5]], "relaxed_in": "r²SCAN", "starting_structure": "a calculated one from the Materials Project"}, "values": {"plasma_frequency_eV": 3.21, "rms_fermi_velocity_1e5_m_per_s": 4.57, "resistivity_times_mean_free_path_1e-16_ohm_m2": 22.0}, "ground_state": {"method": "r²SCAN", "program": "dft", "energy_above_hull_meV_per_atom": 0, "magnetic_order": "none"}, "notes_on_the_results": {"notes": ["On their own k-mesh, these sums have 0.45 states per eV and atom at the Fermi level."]}, "run_times": {"this_property": ["r²SCAN single point with band energies, 3 runs (5 atoms, 500 k-points): from 6 s (bands at 40 k-points) to 16 s (bands at 320 k-points) on 4 vCPUs (AMD EPYC), summing to 29 s.", "BoltzTraP2, band interpolation and Boltzmann transport, 2 runs (5 atoms, 5 bands): 3 s (40 irreducible k-points) and 3 s (85 irreducible k-points) on 4 vCPUs (AMD EPYC).", "Together these used 2.3 vCPU-minutes."]}}